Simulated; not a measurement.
{"film": "amorphous InGaZnO₄", "defect": "an oxygen vacancy", "method": "Plane-wave PAW DFT in VASP 6.6.1, with the potentials In_d, Ga_d_GW, Zn, O and H, at 450 eV, in a periodic amorphous cell of about 72 metal atoms, made self-consistent at the one k-point (¼, ¼, ¼). Each run begins with a rough one in PBEsol, which in a charged cell gives a BRMIX warning, as it starts from neutral atoms. Every run is a single point at a structure that r²SCAN relaxed in our DFT code, in a cell that a learned potential had quenched. A defect's structure is a minimum from a search about one site. It needn't be the lowest there, nor its charge the stable one. The cell has one defect for about 100 O, and a uniform background cancels any charge. Its O are matched to the perfect film's by the least movement, which also names any vacant site, and a distance from the defect is from the nearest of that site and its H. The O K edge is the absorption of X-rays by one O's 1s electron, in the dipole approximation, as the mean of three polarisations. The cell is made self-consistent, without spin, with a whole 1s electron or half of one taken from that O and from the cell, in the meta-GGA r²SCAN or LAK. With that density held, the empty levels are found at four special k-points. A line's energy is its level, plus the cost in total energy of the whole hole in the same functional, plus one constant for each method, which puts crystalline ZnO's highest peak at 537.6 eV, the median of seven published spectra, which span 1.1 eV. Lines are Gaussians, 1 eV wide at half height, and there are no vibrations or excitations of a second electron. Everything is for 528 to 548 eV. The edge is where the cross-section first reaches 0.25 Mb, the mean energy is weighted by it, and a peak is a maximum that stands out by 3% of the highest. An initial-state shift is the depth of r²SCAN's 1s level with no hole, less the mean in the perfect cell. For that, the levels of the half of the atoms that lie furthest from the defect are aligned with the perfect cell's. The O is the hydroxyl's, or at a vacancy the one within 4 Å whose level the vacancy changes most, up or down. It's compared with the O at the same site of the perfect film. A film's spectrum would be the mean over all its O. The initial-state shifts aren't corrected for the charged defect's periodic images or background. In, Ga and Zn count as bonded to O within 2.65, 2.35 and 2.5 Å, and to H within 2.45, 2.2 and 2.25, and H to O within 1.3.", "film's_making": "The film is modelled by 8 cubic, periodic and stoichiometric cells of 168 atoms, with no surface and no hydrogen of their own. A learned potential cooled each from a melt, at 10 K/ps from 1,900 to 700 K, at no pressure. r²SCAN relaxed the cells to zero pressure, though a cube keeps a shear stress of about 1 GPa, and aged them: it put a vacancy (neutral, and +2) or a proton at each O, or a hydride beside each metal atom, relaxed, undid that and relaxed again, and kept any form that was over 0.04 eV lower with no O–O or metal–metal bond. A wider search can still find lower ones. A sputtered or ALD film isn't made so, and its structure may differ.", "known_errors": "At three sites in r²SCAN with a whole hole, a 3×3×3 mesh in place of the four k-points changed the cross-section by 1% on average, and moved the edge and peaks by at most 0.1 eV, though a faint peak can come or go. No larger cell was tried, and no second code has repeated a spectrum.", "lab_check": "Six measured peaks of crystalline β-Ga₂O₃, In₂O₃ and Mg(OH)₂ were compared with our nearest ones. On the scale that we had fixed beforehand, from the highest peaks of ZnO and MgO, r²SCAN's with a whole hole were 1.0 eV off on average, or 30% of the peaks' spacing, which misses our bar of 15%. That matched different peaks of MgO, so after seeing the spectra we set the scale here on ZnO alone. On it the miss is 0.5 eV (15%) with a whole hole in either functional, which is no fresh test. Half a hole does as well on the oxides, but gives no separate first peak in the hydroxide. The heights weren't checked, and we found no measured spectrum of a film like these or of a defect.", "series": "O K edges: oxygen vacancies in amorphous InGaZnO₄", "cell": {"name": "cell 1, site 81", "atoms_with_no_defect": "In24 Ga24 Zn24 O96", "side_Å": 12.93, "film's_density_g/cm³": 5.84}, "charge": "+2", "metals_about_the_vacant_site_in_the_perfect_film": "InGa2", "atoms_within_4_Å_of_the_defect_or_described_below,_by_their_numbers_in_this_cell,_xyz_in_Å": "the vacant site: 0.00 0.00 0.00; O 135: 0.48 0.61 -1.25; Ga 44: -0.70 1.76 -0.45; O 102: -1.42 1.21 1.18; Ga 43: -1.41 -0.65 1.57; In 0: 2.28 -0.29 -0.21; O 100: -1.38 -2.23 0.59; O 155: 1.47 -2.24 0.26; Zn 61: -0.08 -2.65 -0.86; Zn 67: -0.36 0.06 -2.88; O 85: -0.18 -1.14 2.90; O 154: 2.45 0.32 1.95; O 116: -0.83 -1.85 -2.46; O 99: 0.32 3.28 -0.28; O 80: -3.30 -0.56 -0.75; O 147: -2.23 2.24 -1.38; O 157: 3.04 1.74 -0.30; Zn 51: 1.16 0.17 3.41; Zn 70: 0.91 -2.74 2.38; O 74: -3.19 -0.74 1.99; O 129: 3.11 -0.60 -2.30", "O": "atom 135", "is": "the most changed O within 4 Å", "neighbours_(and_how_many_O_each_metal_has)": "Ga at 1.82 Å (4 O), Zn at 1.91 Å (4 O), In at 2.27 Å (6 O)", "from_the_defect_Å": 1.47, "in_the_perfect_film": "Zn at 1.84 Å (4 O), Ga at 1.91 Å (5 O), In at 2.15 Å (6 O)", "moved_from_there_Å": 1.39, "initial-state_shift_in_r²SCAN_eV": 0.42, "of_which_the_change_from_the_perfect_film_eV": 1.15, "absorption_in_the_perfect_film": {"cross-section_in_Mb_at_every_0.5_eV_from_528_eV": {"r²SCAN, whole hole": "0.00 0.00 0.00 0.00 0.01 0.03 0.08 0.17 0.32 0.50 0.65 0.75 0.83 0.80 0.75 0.78 0.77 0.70 0.70 0.74 0.71 0.72 0.78 0.79 0.75 0.69 0.56 0.46 0.42 0.38 0.34 0.31 0.28 0.27 0.28 0.32 0.36 0.37 0.36 0.36 0.39", "r²SCAN, half a hole": "0.00 0.00 0.00 0.01 0.03 0.06 0.12 0.21 0.32 0.41 0.52 0.71 0.84 0.77 0.79 0.90 0.84 0.78 0.81 0.79 0.78 0.84 0.89 0.93 1.02 0.98 0.80 0.65 0.56 0.50 0.43 0.38 0.33 0.32 0.35 0.38 0.39 0.39 0.39 0.41 0.45", "LAK, whole hole": "0.00 0.00 0.00 0.00 0.01 0.04 0.09 0.19 0.34 0.50 0.63 0.72 0.79 0.78 0.75 0.78 0.75 0.68 0.70 0.72 0.67 0.69 0.74 0.75 0.72 0.66 0.54 0.44 0.39 0.36 0.34 0.30 0.28 0.26 0.27 0.32 0.36 0.36 0.35 0.36 0.40"}, "peaks_in_eV_(and_Mb)": {"r²SCAN, whole hole": "534.1 (0.83), 535.7 (0.79), 537.5 (0.74), 539.3 (0.80)", "r²SCAN, half a hole": "534.0 (0.84), 535.6 (0.91), 540.1 (1.03)", "LAK, whole hole": "534.2 (0.80), 535.6 (0.78), 537.3 (0.72), 539.3 (0.75)"}, "edge_eV": {"r²SCAN, whole hole": 531.78, "r²SCAN, half a hole": 531.69, "LAK, whole hole": 531.7}, "mean_energy_eV": {"r²SCAN, whole hole": 538.6, "r²SCAN, half a hole": 538.89, "LAK, whole hole": 538.57}}, "absorption_with_the_defect": {"cross-section_in_Mb_at_every_0.5_eV_from_528_eV": {"r²SCAN, whole hole": "0.00 0.00 0.00 0.00 0.00 0.01 0.05 0.13 0.33 0.66 0.93 0.97 0.99 0.96 0.87 0.75 0.72 0.74 0.80 0.79 0.60 0.45 0.42 0.46 0.49 0.50 0.50 0.49 0.46 0.41 0.38 0.37 0.36 0.35 0.36 0.33 0.31 0.33 0.37 0.39 0.41", "r²SCAN, half a hole": "0.00 0.00 0.00 0.00 0.00 0.02 0.08 0.18 0.34 0.57 0.76 0.93 1.04 1.06 0.97 0.85 0.82 0.89 1.06 1.04 0.77 0.58 0.57 0.60 0.63 0.65 0.65 0.60 0.53 0.49 0.48 0.45 0.43 0.43 0.40 0.36 0.36 0.39 0.41 0.43 0.48", "LAK, whole hole": "0.00 0.00 0.00 0.00 0.00 0.02 0.06 0.16 0.39 0.72 0.93 0.93 0.95 0.93 0.82 0.71 0.70 0.71 0.76 0.73 0.56 0.43 0.41 0.44 0.47 0.49 0.49 0.49 0.47 0.43 0.39 0.37 0.35 0.35 0.35 0.32 0.30 0.32 0.36 0.38 0.39"}, "peaks_in_eV_(and_Mb)": {"r²SCAN, whole hole": "534.1 (0.99), 537.2 (0.82), 540.4 (0.50)", "r²SCAN, half a hole": "534.4 (1.06), 537.2 (1.09), 540.8 (0.66)", "LAK, whole hole": "534.1 (0.96), 537.2 (0.77), 540.5 (0.49)"}, "edge_eV": {"r²SCAN, whole hole": 531.84, "r²SCAN, half a hole": 531.75, "LAK, whole hole": 531.73}, "mean_energy_eV": {"r²SCAN, whole hole": 538.38, "r²SCAN, half a hole": 538.6, "LAK, whole hole": 538.33}}, "change_from_the_perfect_film_eV": {"edge": {"r²SCAN, whole hole": 0.05, "r²SCAN, half a hole": 0.06, "LAK, whole hole": 0.03}, "mean energy": {"r²SCAN, whole hole": -0.23, "r²SCAN, half a hole": -0.29, "LAK, whole hole": -0.24}}, "run_times": ["r²SCAN ground state, with core levels and field gradients, in VASP, 2 runs (167 to 168 atoms): 577 to 914 s each on 16 vCPUs (AMD EPYC).", "r²SCAN single point with a core hole, and its absorption at that density, in VASP, 2 runs (167 to 168 atoms): 1,532 to 2,006 s each on 16 vCPUs (AMD EPYC).", "r²SCAN single point with half a core hole, and its absorption at that density, in VASP, 2 runs (167 to 168 atoms): 2,246 to 2,484 s each on 16 vCPUs (AMD EPYC, Intel Xeon).", "LAK single point with a core hole, and its absorption at that density, in VASP, 2 runs (167 to 168 atoms): 1,964 to 3,307 s each on 16 vCPUs (AMD EPYC, Intel Xeon).", "LAK ground state, with core levels and field gradients, in VASP, 2 runs (167 to 168 atoms): 547 to 700 s each on 16 vCPUs (AMD EPYC)."]}